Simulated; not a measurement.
{"formula": "YMgAu4Zn2", "space_group": "R-3m", "property": "relaxed structure and formation energy", "method": {"name": "r²SCAN", "program": "dft", "known_error": "On alloys and other crystals with few anions or none in our tests, it missed measured formation enthalpies by 0.05 eV per atom and volumes by 1.5% on average. Its competing phases and elements may have used any of our builds. Put on one zero, their energies agreed within 0.13 meV per atom in nine of ten, but about one magnetic run in fifty ended in another state."}, "notes": ["A learned potential took the relaxation's first steps, and DFT finished it. No distortion of lower symmetry was looked for, except any that an order of spins or orbitals brings, so the crystal may be unstable against one.", "The values with spin–orbit coupling rest on a further run, with no atom moved. All the others leave it out.", "The hull is built from a list of measured and predicted phases of these elements, in the same method. Most of those were relaxed by a learned potential and then loosely by DFT, which in a few left the potential's cell as it was.", "In our tests the cohesive energies of 22 transition metals missed by 0.4 eV per atom on average, and a compound carries its elements' errors in proportion.", "The states at the Fermi level are averaged over about 0.1 eV.", "A label such as Au1 counts that element's sites, in the structure's order.", "The formation energy is relative to hcp Y (ferromagnetic in r²SCAN, unlike the real metal; the moments lower that metal by about 40 meV per Y atom), hcp Mg, fcc Au and hcp Zn.", "Our list of phases has no other structure of this formula, so none was compared."], "values": {"formation_energy_eV_per_atom": -0.548, "energy_above_hull_meV_per_atom": 39, "cohesive_energy_eV_per_atom": 3.36, "band_gap_eV": 0.0, "states_at_fermi_level_per_eV_per_atom": 0.37, "unenhanced_sommerfeld_coefficient_mJ_per_K2_per_mol_of_atoms": 0.86, "density_g_per_cm3": 11.69, "volume_Å3_per_atom": 18.33, "magnetic_order": "none", "formation_energy_with_spin_orbit_eV_per_atom": -0.558, "band_gap_with_spin_orbit_eV": 0.0, "states_at_fermi_level_with_spin_orbit_per_eV_per_atom": 0.39, "dimensions_of_bonding": 3, "is_polar": false, "nearest_neighbours_Å": {"Au–Zn": 2.7, "Mg–Au": 2.7, "Y–Au": 3.0}, "neighbours": {"Y": "8 Au (6 at 3.00 and 2 at 3.21 Å) and 6 Zn at 3.45 Å", "Mg": "8 Au (2 at 2.70 and 6 at 2.78 Å) and 6 Zn at 3.23 Å", "Au1": "4 Zn (3 at 2.75 and 1 at 2.93 Å), 3 Mg at 2.78 Å, 6 Au (3 at 3.09 and 3 at 3.27 Å) and 1 Y at 3.21 Å", "Au2": "1 Mg at 2.70 Å, 3 Zn at 2.70 Å, 3 Y at 3.00 Å and 3 Au at 3.09 Å", "Zn": "7 Au (3 at 2.70, 3 at 2.75 and 1 at 2.93 Å), 3 Mg at 3.23 Å and 3 Y at 3.45 Å"}, "lowest_mixture_of_other_formulas": [{"formula": "YAu6Zn6", "space_group": "P6/mmm", "share_of_atoms": 0.406, "formation_energy_eV_per_atom": -0.409, "structure_is_from": "Alexandria"}, {"formula": "MgAu", "space_group": "Pm-3m", "share_of_atoms": 0.25, "formation_energy_eV_per_atom": -0.61, "structure_is_from": "the Materials Project"}, {"formula": "YAu2", "space_group": "I4/mmm", "share_of_atoms": 0.219, "formation_energy_eV_per_atom": -0.919, "structure_is_from": "the Materials Project"}, {"formula": "YAu2Zn3", "space_group": "P6/mmm", "share_of_atoms": 0.125, "formation_energy_eV_per_atom": -0.538, "structure_is_from": "OQMD"}], "energy_above_that_mixture_meV_per_atom": 39}, "structure": {"cell": {"a": 4.482, "c": 25.288}, "sites": [["Y", "3a", 0, 0, 0], ["Mg", "3b", 0, 0, 0.5], ["Au", "6c", 0, 0, 0.127], ["Au", "6c", 0, 0, 0.3933], ["Zn", "6c", 0, 0, 0.243]], "relaxed_in": "r²SCAN", "before_relaxation": {"source": "a calculated one from the Alexandria database", "space_group": "R-3m", "cell": {"a": 4.595, "c": 24.572}, "sites": [["Y", "3a", 0, 0, 0], ["Mg", "3b", 0, 0, 0.5], ["Au", "6c", 0, 0, 0.1278], ["Au", "6c", 0, 0, 0.3901], ["Zn", "6c", 0, 0, 0.2474]]}}, "notes_on_the_results": {"notes": ["No lower state came from starting with parallel spins."]}, "run_times": {"relaxation_and_ground_state": ["The learned potential PET-MAD, first guess at the structure, which DFT may not use (8 atoms): 11 s on 4 vCPUs (Intel Xeon).", "r²SCAN single point, 5 runs (8 atoms): from 10 s (256 k-points, light settings) to 21 s (722 k-points) on 4 vCPUs (Intel Xeon), summing to 77 s.", "r²SCAN relaxation, 2 runs (8 atoms): 8 s (722 k-points, 5 steps) and 9 s (338 k-points, 6 steps) on 16 vCPUs.", "r²SCAN single point with band energies (8 atoms, 392 k-points, bands at 180 k-points): 11 s on 16 vCPUs (Intel Xeon).", "r²SCAN single point with density of states (8 atoms, 196 k-points, 1,568-point k-mesh for the density of states): 19 s on 4 vCPUs (Intel Xeon).", "r²SCAN+SOC single point with density of states (8 atoms, 196 k-points, 1,568-point k-mesh for the density of states): 18 s on 16 vCPUs (AMD EPYC).", "Together these used 19 vCPU-minutes."]}}